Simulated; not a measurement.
{"what": "the F 1s, Zn 2p, In 3d and O 1s XPS lines at a defect", "defect": "a vacancy of O", "passivant": "F", "place": "3.4 Å into the amorphous InGaZnO₄ from interface 2, amorphous InGaZnO₄ over amorphous SiO₂", "stack": "amorphous SiO₂ on amorphous InGaZnO₄ (model 2)", "series": ["XPS lines: F at the O vacancy of amorphous InGaZnO₄ in a stack of amorphous SiO₂ on amorphous InGaZnO₄ (model 2), by its depth at interface 2, amorphous InGaZnO₄ over amorphous SiO₂"], "model": "The clean cell has 245 atoms and is 11.0 × 11.0 Å in the plane. It repeats 14 Å of amorphous InGaZnO₄ and 13 Å of amorphous SiO₂, with no vacuum. The periodic stack has 14 Å of amorphous InGaZnO₄ and 13 Å of amorphous SiO₂, with two abrupt interfaces and no hydrogen. Both glasses were melted and quenched together, with walls to keep their cations from mixing, on the learned potential NEP89, and then annealed on the learned potential PET-MAD, while a restraint kept the layers from polarising along the normal. This one was chosen from 8 that r²SCAN relaxed, by their energies, gaps, built-in fields and odd coordinations. r²SCAN aged it by keeping whichever of 280 local disturbances lowered it, and relaxed its atoms and its period at a fixed area. It is one model of many possible local structures.", "method": "XPS binding energies by ΔSCF in VASP 6.6.1, with plane waves to 420 eV and PAW potentials, in the screened hybrid HSE06, the meta-GGA r²SCAN and the GGA PBEsol, each self-consistent. A binding energy is the total energy with one core electron taken from one atom, less the ground state's, with the atoms held. The valence electrons relax about the hole. The hole is spherical and has no spin, and the other core electrons are frozen, so there are no multiplets, spin–orbit splittings, satellites or widths. The structures were relaxed beforehand in our DFT code's HSE06. The runs have the one k-point (¼, ¼, ¼). The electron leaves the cell, and the hole's periodic images are removed by this study's own solution of Komsa and Pasquarello's model, with the layers' calculated optical permittivities. That leaves a lone hole at its nearest interface, with the thick layer on each side going on for ever, and with any layer of under 8.5 Å between them as it is. No layer has free carriers. The defect has the lowest form that a search found near its site, from starts that were built by rule or proposed by learned potentials. It's named as it was built, and its bonds show what it became. Only a few of the added and near atoms have a hole. Most near ones were picked for a bond to an added atom or for the largest change of their potential in our DFT code, so they aren't typical. Each charge has the spin that a search for lower electronic states found in our DFT code, and keeps it with the hole. Of the charges that stayed at the defect, those given are up to three that HSE06 has lowest as the Fermi level crosses the upper half of the gap of amorphous InGaZnO₄, with the one at its top, and the neutral one of a bare O vacancy. None under −4 was tried, and those over +4 only for some impurities and added protons. The defect's own images are removed by that model too, with static permittivities, and its cell is lined up with the clean stack at the far atoms. The PAW files are F, Ga_d, In_d, O, Si_GW and Zn. VASP's warning from BRMIX comes once, as a charged cell's run starts from neutral atoms' densities, and is harmless there. Where mixing didn't settle, a run went on by direct minimisation, and any error from FEXCP is that first try's.", "known_errors": "Against measurements, this study's HSE06 values (r²SCAN's at metals) were off on average by 0.32 eV (28.4%) in 55 shifts of atoms at interfaces or defects (with the right sign in 50 of the 51 of 0.3 eV or more), 0.33 eV (12.1%) in 16 shifts between layers (with the right sign in 16 of the 16 of 0.3 eV or more) and 0.42 eV (42% of a typical shift of 1 eV) in 38 lines counted from another element's or from a metal's Fermi level. Our marks are 25% with nine right signs in ten for each of the first two groups, and 0.5 eV for the third. By those, the first misses. Without GeO₂'s values, whose miss led us to change Ge's PAW file, the first group was 0.29 eV (26.6%) off, and the first misses. 49 more measured values have no calculated one. A measured peak's assignment to a bonding is itself often inferred, and some were measured on another shell, as Ga's and Ge's 3d. Of the shifts in the first two groups, In's 2 were 0.20 eV (41%) off, too small; O's 12 were 0.50 eV (32.1%) off. As a test of the frozen core, HSE06's shifts between gas molecules were set against all-electron ΔSCF in PySCF: F 1s was, on average over 9 shifts, 0.05 eV (3%) off, mostly too large; Zn 2p was, on average over 2 shifts, 0.07 eV (5%) too small; In 3d was, in one shift, within 0.01 eV (1%); O 1s was, on average over 15 shifts, 0.02 eV (1%) off. In r²SCAN, a cell of twice the area moved six shifts in three clean stacks by up to 0.04 eV (4% of a shift of 1 eV), and a 4 × 4 mesh of k-points by up to 0.01. A shift between two layers includes this model's interface dipole. Its error can only be judged from the band offsets, which have the functional's own error too. In our DFT code's HSE06 its barrier for holes from amorphous InGaZnO₄ into amorphous SiO₂, as a mean over its interfaces, is 0.48 eV (30%) under one laboratory's measurement. Over this study's defects the size checks average 0.02, 0.03 and 0.07 eV at charges 0, ±1 and ±2 (about 9, 3 and 6% of the initial-state changes), though far-reaching forms have none. At ±3 and ±4, where few have one, the correction for the defect's images averages 0.4 eV (25%). No higher charge has one, so those are the least sure. ", "conventions": "A shift is positive where the binding energy is higher, and counts from a layer's mean line in the clean stack: Zn 2p, In 3d and O 1s from that of the amorphous InGaZnO₄. A mean line is that of the layer's regular inner atoms, with their mean initial state and the mean screening of up to three of them. A shift's initial-state part is that of the core's Kohn–Sham level in the ground state, and its final-state part is the rest, which comes from how the hole is screened. Each binding energy is calculated as a difference from the same line in a gas, and put on an absolute scale by the measured F 1s at 694.23 eV in HF (as given in Huang, J. Chem. Theory Comput., 20, 7990, 2024), Zn 2p₃/₂ at 1029.1 eV in Zn (as given in J. Chem. Phys., 68, 696, 1978) and O 1s at 539.9 eV in H₂O (as given in Huang, J. Chem. Theory Comput., 20, 7990, 2024). A shift uses no measured value. The valence edge of amorphous InGaZnO₄ is its bulk's, at the layer's middle in the clean stack, in each functional's own bands, and a crystal's includes spin–orbit coupling. Its distance from this cell's last filled level is our DFT code's, with r²SCAN's for PBEsol. A measurement from the Fermi level is higher by that level's height over the edge. An IAO charge is an atom's charge in our DFT code's intrinsic atomic orbitals, in HSE06, without the hole. Atoms keep their numbers in the clean stack. A depth counts from the plane that divides two layers, which an interface's own atoms can lie on either side of. Interface 1 is amorphous InGaZnO₄ under amorphous SiO₂. Interface 2 is amorphous InGaZnO₄ over amorphous SiO₂. Added atoms follow the last. A change is an atom's binding energy with the defect, less its own in the clean stack. Places in Å count from the defect's centre, with z across the layers.", "mean_lines_of_the_clean_stack": [{"line": "In 3d", "layer": "amorphous InGaZnO₄", "inner_atoms": 8, "of_which_a_hole_counts_in_the_mean": 3, "shift_eV": "the zero", "In 3d binding energy from the valence edge of amorphous InGaZnO₄, less that of gaseous InCl₃ from the vacuum, eV": {"HSE06": -10.94, "r²SCAN": -10.19, "PBEsol": -9.98}, "standard_deviation_of_their_initial_state_shifts_in_PBEsol_eV": 0.25, "slope_of_the_layer's_initial_state_shifts_along_z_in_PBEsol_eV_per_nm": -0.07, "part of the line that is screening by the other layers, in the continuum model, eV": 0.05}, {"line": "Zn 2p", "layer": "amorphous InGaZnO₄", "inner_atoms": 10, "of_which_a_hole_counts_in_the_mean": 3, "shift_eV": "the zero", "Zn 2p₃/₂ binding energy from the valence edge of amorphous InGaZnO₄, eV": {"HSE06": 1018.98, "r²SCAN": 1019.67, "PBEsol": 1019.78}, "standard_deviation_of_their_initial_state_shifts_in_PBEsol_eV": 0.25, "slope_of_the_layer's_initial_state_shifts_along_z_in_PBEsol_eV_per_nm": -0.07, "part of the line that is screening by the other layers, in the continuum model, eV": 0.05}, {"line": "O 1s", "layer": "amorphous InGaZnO₄", "inner_atoms": 46, "of_which_a_hole_counts_in_the_mean": 3, "shift_eV": "the zero", "O 1s binding energy from the valence edge of amorphous InGaZnO₄, eV": {"HSE06": 527.93, "r²SCAN": 528.75, "PBEsol": 529.07}, "standard_deviation_of_their_initial_state_shifts_in_PBEsol_eV": 0.33, "slope_of_the_layer's_initial_state_shifts_along_z_in_PBEsol_eV_per_nm": -0.07, "part of the line that is screening by the other layers, in the continuum model, eV": 0.04}, {"line": "O 1s", "layer": "amorphous SiO₂", "inner_atoms": 34, "of_which_a_hole_counts_in_the_mean": 3, "shift_eV": {"HSE06": 1.82, "r²SCAN": 1.83, "PBEsol": 1.73}, "O 1s binding energy from the valence edge of amorphous InGaZnO₄, eV": {"HSE06": 529.75, "r²SCAN": 530.58, "PBEsol": 530.8}, "standard_deviation_of_their_initial_state_shifts_in_PBEsol_eV": 0.21, "slope_of_the_layer's_initial_state_shifts_along_z_in_PBEsol_eV_per_nm": -0.48, "part of the line that is screening by the other layers, in the continuum model, eV": -0.09}], "the_same_atoms_in_the_clean_stack": [{"atom": "Zn49", "place": "4.0 Å into the amorphous InGaZnO₄ from interface 2", "bonds_angstrom": {"O219": 1.912, "O70": 1.946, "O66": 2.026, "O72": 2.071}, "iao_charge": 1.52, "Zn 2p shift, eV": {"HSE06": 0.07, "r²SCAN": 0.06, "PBEsol": 0.09}, "parts_of_PBEsol's_shift_eV": {"initial_state": 0.05, "final_state": 0.04}}, {"atom": "In39", "place": "2.6 Å into the amorphous InGaZnO₄ from interface 2", "bonds_angstrom": {"O70": 2.07, "O236": 2.081, "O101": 2.222, "O231": 2.262, "O84": 2.268, "O68": 2.287}, "iao_charge": 1.23, "In 3d shift, eV": {"HSE06": 0.03, "r²SCAN": 0.03, "PBEsol": 0.03}, "parts_of_PBEsol's_shift_eV": {"initial_state": -0.04, "final_state": 0.07}}, {"atom": "O238", "place": "6.3 Å into the amorphous InGaZnO₄ from interface 2", "bonds_angstrom": {"Zn60": 2.005, "Zn57": 2.062, "In27": 2.078, "Ga8": 2.209}, "iao_charge": -1.06, "O 1s shift, eV": {"HSE06": -0.48, "r²SCAN": -0.46, "PBEsol": -0.4}, "parts_of_PBEsol's_shift_eV": {"initial_state": -0.17, "final_state": -0.23}}], "with_the_defect": [{"charge": "+1", "net_spin_moment_mu_B": 0, "Fermi levels at which our DFT code's HSE06 has it lowest of the charges that stayed at the defect, in eV over the valence edge of amorphous InGaZnO₄ where that layer comes nearest, in a gap of 2.62 eV": [0.0, 2.62], "place": "3.5 Å into the amorphous InGaZnO₄ from interface 2", "new_bonds_angstrom": {"Ga8–F246": 2.12, "In39–F246": 2.2, "Zn49–F246": 2.14}, "atoms_with_a_hole": [{"atom": "F246", "which": "added", "place": "3.5 Å into the amorphous InGaZnO₄ from interface 2", "bonds_angstrom": {"Ga8": 2.119, "Zn49": 2.136, "In39": 2.199}, "bond_angles_degrees": [108, 122, 126], "iao_charge": -0.57, "F 1s binding energy from the valence edge of amorphous InGaZnO₄, eV": {"HSE06": 683.51, "r²SCAN": 684.32, "PBEsol": 684.32}}, {"atom": "Zn49", "which": "bonded to the added F", "place": "4.2 Å into the amorphous InGaZnO₄ from interface 2", "bonds_angstrom": {"O219": 1.888, "O66": 1.966, "O72": 1.971, "F246": 2.136}, "iao_charge": 1.53, "Zn 2p shift, eV": {"HSE06": 0.96, "r²SCAN": 0.9, "PBEsol": 0.83}, "parts_of_PBEsol's_shift_eV": {"initial_state": 0.7, "final_state": 0.13}, "change_eV": {"HSE06": 0.89, "r²SCAN": 0.85, "PBEsol": 0.74}, "parts_of_PBEsol's_change_eV": {"initial_state": 0.66, "final_state": 0.08}}, {"atom": "In39", "which": "bonded to the added F", "place": "2.6 Å into the amorphous InGaZnO₄ from interface 2", "bonds_angstrom": {"O236": 2.047, "O101": 2.183, "F246": 2.199, "O231": 2.211, "O84": 2.226, "O68": 2.227}, "iao_charge": 1.28, "In 3d shift, eV": {"HSE06": 0.78, "r²SCAN": 0.73, "PBEsol": 0.65}, "parts_of_PBEsol's_shift_eV": {"initial_state": 0.57, "final_state": 0.08}, "change_eV": {"HSE06": 0.75, "r²SCAN": 0.7, "PBEsol": 0.62}, "parts_of_PBEsol's_change_eV": {"initial_state": 0.61, "final_state": 0.01}}, {"atom": "O238", "which": "2.9 Å from the defect's centre", "place": "6.2 Å into the amorphous InGaZnO₄ from interface 2", "bonds_angstrom": {"Ga8": 2.047, "Zn60": 2.054, "In27": 2.092, "Zn57": 2.13}, "iao_charge": -1.03, "O 1s shift, eV": {"HSE06": 0.09, "r²SCAN": 0.08, "PBEsol": 0.09}, "parts_of_PBEsol's_shift_eV": {"initial_state": 0.31, "final_state": -0.22}, "change_eV": {"HSE06": 0.58, "r²SCAN": 0.54, "PBEsol": 0.49}, "parts_of_PBEsol's_change_eV": {"initial_state": 0.47, "final_state": 0.02}}], "near_atoms_angstrom": {"F246": [0.0, 0.0, 0.0], "Ga8": [0.77, -1.6, 1.15], "Zn49": [-2.01, 0.35, 0.63], "In39": [1.32, 1.47, -0.97], "O69": [-0.29, -2.83, 0.22], "O238": [-0.45, -1.08, 2.7], "O231": [0.11, 2.99, 0.08], "O85": [2.02, -0.68, 2.18], "O188": [2.28, -2.23, 0.06], "O72": [-2.77, -1.43, 1.01], "O84": [2.51, 2.03, 0.82], "O236": [2.84, 0.37, -1.79], "O219": [-3.05, 1.33, -0.6], "O66": [-2.1, 1.64, 2.11], "O137": [0.28, -0.62, -3.34], "Zn47": [-0.81, -2.01, -2.69], "Ga18": [-2.09, -2.78, -0.07]}, "PBEsol's initial-state changes of the near atoms' lines, with no hole, eV": {"Ga8 2p": 0.59, "Zn49 2p": 0.66, "In39 3d": 0.61, "O69 1s": 0.31, "O238 1s": 0.47, "O231 1s": 0.38, "O85 1s": 0.3, "O188 1s": 0.22, "O72 1s": 0.45, "O84 1s": 0.32, "O236 1s": 0.36, "O219 1s": 0.32, "O66 1s": 0.43, "O137 1s": 0.3, "Zn47 2p": 0.27, "Ga18 2p": 0.29}}], "agreement_of_the_functionals_on_the_changes": {"margin": 0.1, "all methods": {"on_each_atom's_sign": {"agree": 3, "disagree": 0}, "on_each_pair's_order": {"agree": 3, "disagree": 0}}, "r²SCAN against HSE06": {"on_each_atom's_sign": {"agree": 3, "disagree": 0}, "on_each_pair's_order": {"agree": 3, "disagree": 0}, "mean_difference": -0.0433, "mean_absolute_difference_as_percent_of_the_mean_size": 5.9, "mean_absolute_difference_in_changes_between_atoms_as_percent_of_their_mean_size": 3.2}, "PBEsol against HSE06": {"on_each_atom's_sign": {"agree": 3, "disagree": 0}, "on_each_pair's_order": {"agree": 3, "disagree": 0}, "mean_difference": -0.123, "mean_absolute_difference_as_percent_of_the_mean_size": 16.7, "mean_absolute_difference_in_changes_between_atoms_as_percent_of_their_mean_size": 19.4}}, "median minutes for one hole on 32 CPUs, with each functional starting from the last one's orbitals": {"PBEsol": 7.1, "r²SCAN": 6.7, "HSE06": 70.2}, "run_times": ["single points of the ground state in VASP, in PBEsol, then r²SCAN, then HSE06, 2 runs (245 atoms): 4,567 to 6,057 s each on 32 vCPUs (AMD EPYC).", "single points with a core hole in VASP, in PBEsol, then r²SCAN, then HSE06, 19 runs (245 atoms): 3,062 to 7,647 s each on 32 vCPUs (AMD EPYC, Intel Xeon)."]}